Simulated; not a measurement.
{"formula": "LaPdAs", "space_group": "P-6m2", "property": "plasma frequency and Fermi velocity", "method": {"name": "r²SCAN", "program": "The DFT code and BoltzTraP2 26.3.1", "known_error": "In our tests on 28 metals, its plasma frequencies missed the measured ones by 13% in the median and were mostly too high, most of all in the magnets Fe and FeSn, at 1.7 and 2.6 times the measured."}, "notes": ["BoltzTraP2 interpolated the bands from 243 irreducible k-points. The sums over the Fermi surface are at 300 K, without spin–orbit coupling. The plasma frequency is Drude's, unscreened. All electrons are taken to have one mean free path λ, which isn't calculated. Correlations that make electrons heavier are left out."], "caution": "The crystal's structure or ground state is in some doubt; see the notes after the results.", "values": {"plasma_frequency_eV": 2.01, "rms_fermi_velocity_1e5_m_per_s": 3.45, "resistivity_times_mean_free_path_1e-16_ohm_m2": 51.7, "lowest_plasma_frequency_eV": 1.66, "highest_plasma_frequency_eV": 2.17, "resistivity_times_mean_free_path_along_best_axis_1e-16_ohm_m2": 48.5, "resistivity_times_mean_free_path_along_worst_axis_1e-16_ohm_m2": 53.5}, "structure": {"cell": {"a": 4.382, "c": 4.064}, "sites": [["La", "1a", 0, 0, 0], ["Pd", "1d", "1/3", "2/3", 0.5], ["As", "1f", "2/3", "1/3", 0.5]], "relaxed_in": "r²SCAN", "starting_structure": "a calculated one from the Alexandria database"}, "ground_state": {"method": "r²SCAN", "program": "dft", "energy_above_hull_meV_per_atom": 18, "magnetic_order": "none"}, "notes_on_the_results": {"notes": ["The plasma frequency is 2.17 eV in the ab plane and 1.66 along c, with a root mean square of 2.01. On their own k-mesh, these sums have 0.29 states per eV and atom at the Fermi level.", "The resistivity times λ is 53.5 × 10⁻¹⁶ Ω m² in the ab plane and 48.5 along c, with a harmonic mean of 51.7.", "The remaining notes are on the crystal's structure and ground state.", "The crystal lies 18 meV per atom above another structure of this formula, one from the Materials Project in space group P6_3/mmc."]}, "run_times": {"this_property": ["r²SCAN single point with band energies, 3 runs (3 atoms, 810 k-points): from 13 s (bands at 243 k-points) to 25 s (bands at 320 k-points) on 4 vCPUs (Intel Xeon), summing to 52 s.", "BoltzTraP2, band interpolation and Boltzmann transport, 2 runs (3 atoms, 3 bands): 5 s (112 irreducible k-points) and 6 s (243 irreducible k-points) on 4 vCPUs (AMD EPYC).", "Together these used 4.2 vCPU-minutes."]}}